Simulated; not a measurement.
{"formula": "MgPd2PtO6", "space_group": "Cmmm", "property": "point defect", "of": {"defect": "N on O's site", "site": ["O", "8p", 0.2101, 0.3737, 0]}, "method": {"name": "r²SCAN supercell at one k-point, searched from several starting structures in PBEsol, corrected for its size, and set against HSE06's band edges", "program": "VASP 6.6.1, with our DFT code for the band edges and the permittivity, our DFT code for the search for higher spins, and pydefect 0.10.1 for the correction", "known_error": "Twenty-four acceptors' levels were 0.26 eV from measured ones on average, and mostly too deep; formation energies were 0.5 eV off for Schottky and Frenkel pairs, nearly all in halides, and a like calculation of neutral oxygen vacancies was 0.8 eV off; those tests had no host whose gap r²SCAN closes."}, "notes": ["Only the nearest neighbours are listed, so longer bonds may be left out."], "caution": "Some of these results are doubtful; see the notes after them.", "values": {"host_band_gap_eV": 0.49, "stable_charges": null, "transition_levels": [{"charges": "0/-1", "above_valence_band_eV": null, "below_conduction_band_eV": null}], "formation_energy_with_fermi_level_at_valence_band_top_eV": {"0": 3.14, "-1": 3.37}, "formation_energy_with_fermi_level_in_mid_gap_eV": null, "growth_for_these_energies": {"chemical_potentials_from_elements_at_0_K_eV": {"N": -1.03, "O": -0.51}, "in_equilibrium_with": ["the phases into which the crystal would decompose, in its place", "N₂ gas at 1000 K and 1 bar", "solid MgPd₃O₆ (structure by analogy)", "solid PdO from the Materials Project", "solid Mg₆PdO₈ (structure by analogy)"]}, "unpaired_electrons": {"0": 1, "-1": 0}, "capture_of_a_carrier": {"charge_before": 0, "captures": "electron", "zero_phonon_line_eV": 0.26, "relaxation_energy_eV": null, "mean_phonon_energy_meV": null, "huang_rhys_factor": null, "classical_barrier_to_nonradiative_capture_eV": null, "emission_peak_if_radiative_eV": null, "emission_width_at_300_K_eV": null}}, "structure": {"cell": {"a": 7.094, "b": 9.887, "c": 3.153}, "sites": [["Mg", "2a", 0, 0, 0], ["Pd", "4f", 0.25, 0.25, 0.5], ["Pt", "2b", 0.5, 0, 0], ["O", "4j", 0, 0.149, 0.5], ["O", "8p", 0.2101, 0.3737, 0]], "relaxed_in": "r²SCAN", "starting_structure": "a calculated one from the Open Quantum Materials Database"}, "ground_state": {"method": "r²SCAN", "program": "our DFT code", "energy_above_hull_meV_per_atom": 39, "magnetic_order": "none"}, "notes_on_the_results": {"notes": ["Charges from +1 to −1 were calculated, in a supercell of 80 atoms whose images lie 9.5 Å apart. There, at one mean-value k-point, away from Γ, VASP relaxed ten defect structures with PBEsol, and then, with r²SCAN, the best at each charge that the defect held. A relaxation stops, often at its first step in the second functional, once it is predicted to gain under 4 meV more in the first or 8 meV in the second, and that gain is counted. One that runs out of steps may have up to 50 meV left. The size correction (after Kumagai and Oba) uses a static permittivity of 18 to 28 by axis, from our DFT code's perturbation theory with r²SCAN. That functional gives this crystal a direct gap of only 0.07 eV, so the permittivity is a rough one, from a coarse k-mesh that avoids the points of high symmetry. Of two sites it is on the one that is lowest at a charge of −1, by 1.29 eV in PBEsol. Its other charges were started only there, and on another site its levels may differ.", "Aligned by the mean electrostatic potential, HSE06's valence-band top lies 0.32 eV below r²SCAN's, and its conduction-band bottom 0.16 eV above r²SCAN's, whose gap is 0.01 eV with the supercell's settings. Since its bands meet or nearly do, r²SCAN's edges needn't be the same states as HSE06's, so whatever rests on them is rough. Spin–orbit coupling is left out, and may narrow that gap by up to a few tenths of an eV. Unless it is said below, a deep level stays put while those edges move, so its depth changes by that edge's shift.", "It isn't known whether the defect can turn positive.", "At a charge of −1, it has 1 Pt at 1.89 Å, 2 Pd at 1.99 Å and 1 Mg at 2.35 Å, where O had 1 Pt at 1.94 Å, 2 Pd at 2.02 Å and 1 Mg at 2.41 Å. At a charge of 0, with one unpaired electron and 50% of the atoms' spin on one N, it has 1 Pt at 1.85 Å and 2 Pd at 1.95 Å, where O had 1 Pt at 1.94 Å, 2 Pd at 2.02 Å and 1 Mg at 2.41 Å (of which 1 Mg is now 2.79 Å away).", "By these energies the crystal can't form from O₂ at 1000 K and 1 bar (−1.10 eV for O), so, of the growths that its competing phases allow, the one that needs the least of that gas is taken, whether or not it is the best. These energies put the crystal 39 meV per atom above its competing phases of other formulas, so it is taken as level with them, which narrows the chemical potentials' range or fixes them.", "Where a closed shell's last filled and first empty orbitals lay close in energy and were at least partly localised, our DFT code relaxed it in r²SCAN both without spin and as a triplet. For the charge of +1, where they lay 0.25 eV apart, the triplet puts a hole into the valence band, and so isn't counted as a state of the defect; its total energy is 0.06 eV higher than the closed shell's. With the true, wider gap the defect might hold such a triplet, so the spin at +1 is unsure in r²SCAN. No state with opposed spins and no net moment was sought.", "At a charge of 0 the defect can capture an electron from the conduction-band bottom, which frees 0.26 eV. The energy that the atoms then give to phonons is uncertain, since before they move the captured carrier may lie partly in a band, so it isn't given, and nor is what follows from it. Any error in HSE06's gap passes into these energies.", "Not every starting structure settled in the search for a distortion that traps a hole at a charge of −1, so a lower state at a charge of 0 may have been missed.", "This method gives each carrier all of its band edge's move from r²SCAN to HSE06, or none of it, though a carrier may really take a part. Carriers that several atoms near the defect share are given none, which may leave the calculated state too low at a charge of +1. So the energy at a charge of +1 turns on that, and isn't settled.", "With two or more holes, this defect may have a lower structure than the search found, since the atoms around it can then bond or move in more ways than were tried. So the values that this is likeliest to change aren't given, and the others are for the structures that were found.", "The remaining notes are on the crystal's structure and ground state.", "In r²SCAN, a gap as narrow as this crystal's is often half the real one, or less.", "Spin–orbit coupling takes the ground state's density of states at the Fermi level from 0.00 to 0.06 per eV per atom."]}, "run_times": {"this_property": ["Our DFT code, r²SCAN single point, 2 runs (10 atoms): 8 s (105 k-points) and 12 s (360 k-points) on 4 vCPUs (AMD EPYC).", "Our DFT code, HSE06 single point with band energies, 2 runs (10 atoms, 150 k-points, bands at 4 k-points): 76 to 77 s each on 16 vCPUs (AMD EPYC).", "Our DFT code, HSE06 single point (10 atoms, 150 k-points): 38 s on 16 vCPUs (AMD EPYC).", "Our DFT code, r²SCAN single point with band energies (10 atoms, 189 k-points, bands at 4 k-points): 9 s on 4 vCPUs (AMD EPYC).", "Our DFT code, r²SCAN DFPT permittivity and Born charges with their ground state (10 atoms, 105 k-points): 1.7 min on 16 vCPUs (AMD EPYC).", "Our DFT code, r²SCAN DFPT Γ-point phonons with their ground state (10 atoms, 105 k-points): 9.4 min on 16 vCPUs (AMD EPYC).", "pydefect, finite-size charge corrections, 12 runs: 2 to 5 s each on 4 vCPUs, summing to 27 s.", "Our DFT code, r²SCAN relaxation of a supercell's atoms, to compare its spins, 2 runs (80 atoms, 1 k-point): 2.7 min (2 steps) and 16 min (spin-polarised, 6 steps) on 4 vCPUs (Intel Xeon).", "Its runs, timed or not, include those on the perfect crystal, and any on an element, but not those behind its hull of competing phases."]}}